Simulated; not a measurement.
{"formula": "ZrTaS4", "space_group": "C2/m", "property": "one free layer's structure and bands, and the energy to peel it off the crystal", "method": {"name": "r²SCAN+rVV10", "program": "dft", "known_error": "In our tests its exfoliation energies lay within the wide scatter of measurements for three crystals and 35% under the one measurement for a fourth, and of gapless layers only graphene has been compared, whose work function it put 0.3 eV too low."}, "notes": ["The layer's values leave out spin–orbit coupling.", "The shortest contact between the crystal's layers is S–S.", "The layer was relaxed with about 14 Å of vacuum between its images, keeping its symmetry, and wasn't tested for distortions or unstable vibrations. Its cell is converged to about 0.3% by its stress, with any steps made between relaxations in fixed cells.", "The space group and the ground state are the bulk crystal's, as are the sizes of the errors in the later notes, though their warnings about the method hold for the layer too."], "caution": "Some of these results are doubtful; see the notes after them.", "structure": {"free_layer": {"layer_group_in_its_standard_setting": "p2/m11", "cell": {"a": 3.495, "b": 6.097, "gamma": 90.0}, "columns": ["element", "x", "y", "height_Å"], "atoms": [["Zr", 0.0, 0.0, 0.0], ["Ta", 0.5, 0.5, 0.0], ["S", 0.5, 0.821, -1.502], ["S", 0.0, 0.3429, -1.481], ["S", 0.0, 0.6571, 1.481], ["S", 0.5, 0.179, 1.502]], "relaxed_in": "r²SCAN+rVV10"}, "bulk_crystal": {"cell": {"a": 13.25, "b": 3.495, "c": 6.097, "beta": 116.99}, "sites": [["Zr", "2a", 0, 0, 0], ["Ta", "2d", 0, 0.5, 0.5], ["S", "4i", 0.1255, 0, 0.7813], ["S", "4i", 0.3729, 0, 0.6953]], "relaxed_in": "r²SCAN+rVV10", "starting_structure": "a calculated one from the Alexandria database"}}, "values": {"exfoliation_energy_meV_per_Å2": 21.2, "exfoliation_energy_meV_per_atom": 75, "exfoliation_energy_from_a_better_stacking_meV_per_Å2": 21.4, "layer_band_gap_eV": 0.0, "layer_states_at_fermi_level_per_eV_per_atom": 0.35, "layer_work_function_eV": 5.31, "layer_magnetic_order": "none", "layer_thickness_between_outermost_nuclei_Å": 3.0, "layer_strain_when_freed_percent": 0.0, "layer_spacing_in_the_crystal_Å": 5.9, "shortest_contact_between_layers_Å": 3.51}, "ground_state": {"method": "r²SCAN+rVV10", "program": "dft", "energy_above_hull_meV_per_atom": 43, "magnetic_order": "none"}, "notes_on_the_results": {"notes": ["By an estimate from runs of rigid layers, the crystal would gain 0.2 meV/Å² by sliding its layers to another stacking."]}, "run_times": {"this_property": ["r²SCAN+rVV10 single point, 11 runs (6 atoms): from 12 s to 20 s (both of those: 1,584 k-points) on 16 vCPUs (AMD EPYC), summing to 2.9 min.", "r²SCAN+rVV10 single point, 2 runs (6 atoms, 144 k-points, cell with vacuum): 16 to 17 s each on 4 vCPUs (AMD EPYC).", "r²SCAN+rVV10 relaxation in a fixed cell, 3 runs (6 atoms, 144 k-points, cell with vacuum, 4 steps): 6 to 10 s each on 16 vCPUs (AMD EPYC), summing to 23 s.", "r²SCAN+rVV10 single point with band energies (6 atoms, 144 k-points, bands at 182 k-points, cell with vacuum): 8 s on 16 vCPUs (AMD EPYC).", "Together these used 57 vCPU-minutes."]}}